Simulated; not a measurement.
{"formula": "Ta5Mo4Pd", "space_group": "P4/mmm", "property": "relaxed structure and formation energy", "method": {"name": "r²SCAN", "program": "dft", "known_error": "On alloys and other crystals with few anions or none in our tests, it missed measured formation enthalpies by 0.05 eV per atom and volumes by 1.5% on average. Its competing phases and elements may have used any of our builds. Put on one zero, their energies agreed within 0.13 meV per atom in nine of ten, but about one magnetic run in fifty ended in another state."}, "notes": ["A learned potential took the relaxation's first steps, and DFT finished it. No distortion of lower symmetry was looked for, except any that an order of spins or orbitals brings, so the crystal may be unstable against one.", "The values with spin–orbit coupling rest on a further run, with no atom moved. All the others leave it out.", "The hull is built from a list of measured and predicted phases of these elements, in the same method. Most of those were relaxed by a learned potential and then loosely by DFT, which in a few left the potential's cell as it was.", "In our tests the cohesive energies of 22 transition metals missed by 0.4 eV per atom on average, and a compound carries its elements' errors in proportion.", "The states at the Fermi level are averaged over about 0.1 eV.", "A label such as Ta1 counts that element's sites, in the structure's order.", "The formation energy is relative to bcc Ta, bcc Mo and fcc Pd (ferromagnetic in r²SCAN, unlike the real metal; the moments lower that metal by about 10 meV per Pd atom).", "Our list of phases has no other structure of this formula, so none was compared."], "values": {"formation_energy_eV_per_atom": -0.198, "energy_above_hull_meV_per_atom": 35, "cohesive_energy_eV_per_atom": 6.84, "band_gap_eV": 0.0, "states_at_fermi_level_per_eV_per_atom": 0.64, "unenhanced_sommerfeld_coefficient_mJ_per_K2_per_mol_of_atoms": 1.51, "density_g_per_cm3": 13.9, "volume_Å3_per_atom": 16.67, "magnetic_order": "none", "formation_energy_with_spin_orbit_eV_per_atom": -0.205, "band_gap_with_spin_orbit_eV": 0.0, "states_at_fermi_level_with_spin_orbit_per_eV_per_atom": 0.62, "dimensions_of_bonding": 3, "is_polar": false, "nearest_neighbours_Å": {"Ta–Mo": 2.72, "Ta–Pd": 2.82}, "neighbours": {"Ta1": "8 Mo at 2.79 Å and 6 Ta (2 at 3.19 and 4 at 3.24 Å)", "Ta2": "8 Mo (4 at 2.79 and 4 at 2.81 Å) and 6 Ta (1 at 3.10, 1 at 3.19 and 4 at 3.24 Å)", "Ta3": "4 Mo at 2.72 Å, 4 Pd at 2.82 Å and 6 Ta (1 at 3.10, 4 at 3.24 and 1 at 3.31 Å)", "Mo1": "8 Ta at 2.79 Å and 6 Mo (1 at 3.20, 1 at 3.23 and 4 at 3.24 Å)", "Mo2": "8 Ta (4 at 2.72 and 4 at 2.81 Å), 1 Pd at 3.12 Å and 5 Mo (1 at 3.23 and 4 at 3.24 Å)", "Pd": "8 Ta at 2.82 Å, 2 Mo at 3.12 Å and 4 Pd at 3.24 Å"}, "lowest_mixture_of_other_formulas": [{"formula": "TaMo", "space_group": "Pm-3m", "share_of_atoms": 0.8, "formation_energy_eV_per_atom": -0.199, "structure_is_from": "OQMD"}, {"formula": "TaPd", "space_group": "P4/nmm", "share_of_atoms": 0.2, "formation_energy_eV_per_atom": -0.374, "structure_is_from": "the Materials Project"}], "energy_above_that_mixture_meV_per_atom": 35}, "structure": {"cell": {"a": 3.237, "c": 15.904}, "sites": [["Ta", "1a", 0, 0, 0], ["Ta", "2g", 0, 0, 0.2009], ["Ta", "2g", 0, 0, 0.3961], ["Mo", "2h", 0.5, 0.5, 0.1006], ["Mo", "2h", 0.5, 0.5, 0.3037], ["Pd", "1d", 0.5, 0.5, 0.5]], "relaxed_in": "r²SCAN", "before_relaxation": {"source": "a calculated one from the Alexandria database", "space_group": "P4/mmm", "cell": {"a": 3.252, "c": 15.991}, "sites": [["Ta", "1a", 0, 0, 0], ["Ta", "2g", 0, 0, 0.2009], ["Ta", "2g", 0, 0, 0.396], ["Mo", "2h", 0.5, 0.5, 0.1004], ["Mo", "2h", 0.5, 0.5, 0.3033], ["Pd", "1d", 0.5, 0.5, 0.5]]}}, "notes_on_the_results": {"notes": ["No lower state came from starting with parallel or opposed spins."]}, "run_times": {"relaxation_and_ground_state": ["The learned potential PET-MAD, first guess at the structure, which DFT may not use (10 atoms): 10 s on 4 vCPUs (AMD EPYC).", "r²SCAN single point, 7 runs (10 atoms): from 9 s (256 k-points, light settings) to 26 s (256 k-points, spin-polarised, light settings) on 4 vCPUs (AMD EPYC), summing to 2.1 min.", "r²SCAN single point, 4 runs (20 atoms, 128 k-points, spin-polarised, light settings): 12 to 18 s each on 16 vCPUs, summing to 60 s.", "r²SCAN relaxation, 2 runs (10 atoms): 10 s (256 k-points, 5 steps) and 12 s (512 k-points, 4 steps) on 16 vCPUs (AMD EPYC).", "r²SCAN single point with band energies (10 atoms, 288 k-points, bands at 141 k-points): 14 s on 16 vCPUs (AMD EPYC).", "r²SCAN single point with density of states (10 atoms, 162 k-points, 1,296-point k-mesh for the density of states): 23 s on 4 vCPUs (AMD EPYC).", "r²SCAN+SOC single point with density of states (10 atoms, 162 k-points, 1,296-point k-mesh for the density of states): 22 s on 16 vCPUs (AMD EPYC).", "Together these used 42 vCPU-minutes."]}}